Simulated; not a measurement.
{"material": "Fe(110) on TiO₂(101) (anatase structure)", "family": "metal films on oxides and halides", "design": {"metal": "Fe(110)", "substrate": "anatase(101)"}, "interface": "Fe(110) on TiO₂(101) (anatase structure)", "metal_structure": "bcc", "model": "A clean film on a clean face, at 0 K. It is strained to a common cell with at least six of its atoms to a layer, and never to a smaller one or a multiple of that, even where the two lattices match, so it usually meets the face at many different sites. The work of adhesion is the work to part them, or twice the metal's surface energy if that is less. The contact angle follows from it by the Young–Dupré equation.", "method": "r²SCAN+rVV10 with PAW at 450 eV, in the DFT code. The learned potential PET-MAD searched for the face's reconstruction and the film's placing, and DFT relaxed the lowest that it found, with the ceramic's lower half held and the film's outer layers rigid. There is no dipole correction. Each material's crystal and surface energy, and an insulator's band edges, were calculated once beforehand, and aren't among this design's timed runs.", "check_against_measurements": {"summary": "The work of adhesion was compared with published wetting, mostly read at second hand (Harding 1970, Ogino 1973, Li 1992, Gladkikh 2015, and others). Nearly all is of liquid drops, whose works were divided by 0.78, the median ratio of the liquids' measured tensions to the calculated surface energies. On 46 pairs, changes were 0.73 J/m² off, against 0.84 for predicting none, but changes of substrate alone were no better than predicting none, and Fe, Co and Ni on silica came out about 1 J/m² too low. So the least change is supported only for a change of metal. A single contact angle, fitted to all pairs, does better, at 0.60. Pairs that reacted in the laboratory were left out, though some are allowed here, such as Ti on MgO. The angle was not scored, and the height and the barrier are unchecked. Three pairs that were found later, on Y₂O₃ and BaTiO₃, were missed by 0.4 to 0.6 J/m², and leave those figures nearly as they are. Only 16 of the listed crystals were compared, so the rest are unchecked, as are films of Sb, Bi and compounds.", "properties": {"work of adhesion": {"bar": "missed, with an error in a change of 0.73 J/m² where at most 0.45 was allowed, and 73% of signs right where 80% were needed", "least_change_taken_as_resolved": "0.8 J/m²"}}, "failed": {"a work of adhesion's change between two substrates": "an error in a change of 0.68 J/m², against a bar of 0.45 and 0.60 for predicting no change"}}, "warnings": ["A barrier below about 1 eV may be no barrier at all, since r²SCAN's Fermi level stops near its own conduction edge, which lies up to 0.8 eV below HSE06's.", "PET-MAD has no spin and distorts iron films, so this placing is little better than random. A defect left in the film can lower the work by about 0.25 J/m².", "The pair was screened for reactions by a potential with no spin, which can miss this metal's.", "There is no Hubbard U, and no spin unless the metal is a magnet, so electrons that pass to the oxide's cations are poorly described."], "work_of_adhesion_J_per_m2": 1.7, "work_to_part_J_per_m2": 1.7, "work_to_part_before_sides_relax_J_per_m2": 2.84, "work_to_part_by_PET_MAD_J_per_m2": 1.38, "given_back_as_sides_relax_J_per_m2": {"film": 0.07, "ceramic": 1.07}, "contact_angle_degrees": 114, "metal_surface_energy_J_per_m2": 2.84, "ceramic_surface_energy_mean_of_both_faces_J_per_m2": 0.91, "first_layer_above_highest_ceramic_atom_angstrom": 1.55, "first_layer_to_nearest_ceramic_atom": {"Fe–O": {"least_angstrom": 1.92, "mean_angstrom": 2.23, "film_atoms": 10, "film_atoms_near_the_least": 7, "near_means_within_angstrom": 0.35}, "Fe–Ti": {"least_angstrom": 2.37, "mean_angstrom": 2.91, "film_atoms": 10, "film_atoms_near_the_least": 2, "near_means_within_angstrom": 0.35}}, "in_the_top_angstrom_of_a_cell_of_the_bare_face": "2 O and 1 Ti", "area_angstrom2": 58.0, "film_principal_strains": [0.0539, -0.0443], "angle_as_laid_between_film_shortest_in_plane_bond_and_face_shortest_repeat_degrees": 11.8, "k_mesh": [5, 3, 1], "electron_barrier_with_HSE06_edges_eV": 0.14, "ceramic_HSE06_gap_on_its_mesh_eV": 3.67, "barrier_range_over_the_middle_atoms_eV": 0.3, "barrier_definition": "The bulk's HSE06 conduction edge, lined up on the electrostatic potential at the slab's middle atoms, less the slab's r²SCAN+rVV10 Fermi level. The range is the span of those atoms' line-ups. That span is between single sites of a thin, relaxed slab, and isn't the mean's error. In 173 test designs the innermost atoms alone moved the mean by at most about 0.25 eV.", "bulk_HSE06_and_r2SCAN_edges_seconds_on_16_CPUs": 140, "structure_relaxed_by_PET_MAD": {"cell_angstrom": [[-4.156, 3.543, 0.0], [-8.071, -7.086, 0.0], [0.0, 0.0, 27.629]], "elements": ["O", "O", "O", "Ti", "Ti", "Ti", "O", "O", "O", "O", "O", "O", "Ti", "Ti", "Ti", "O", "O", "O", "O", "O", "O", "Ti", "Ti", "Ti", "O", "O", "O", "O", "O", "O", "Ti", "Ti", "Ti", "O", "O", "O", "O", "O", "O", "Ti", "Ti", "Ti", "O", "O", "O", "O", "O", "O", "Ti", "Ti", "Ti", "O", "O", "O", "Fe", "Fe", "Fe", "Fe", "Fe", "Fe", "Fe", "Fe", "Fe", "Fe", "Fe", "Fe", "Fe", "Fe", "Fe", "Fe", "Fe", "Fe", "Fe", "Fe", "Fe", "Fe", "Fe", "Fe", "Fe", "Fe", "Fe", "Fe", "Fe", "Fe", "Fe", "Fe", "Fe", "Fe", "Fe", "Fe", "Fe", "Fe", "Fe", "Fe"], "positions_angstrom": [[-6.762, -1.533, 5.5], [-8.068, -5.076, 5.5], [-5.457, 2.01, 5.5], [-8.272, -0.976, 6.312], [-9.578, -4.518, 6.312], [-2.812, -0.976, 6.312], [-9.415, -2.567, 6.119], [-2.648, 0.976, 6.119], [-3.954, -2.567, 6.119], [-5.957, -3.84, 6.902], [-11.418, -3.84, 6.902], [-4.652, -0.298, 6.902], [-6.956, -5.484, 6.95], [-4.346, 1.602, 6.95], [-5.651, -1.941, 6.95], [-7.429, -1.286, 7.853], [-8.734, -4.829, 7.853], [-1.968, -1.286, 7.853], [-6.627, -5.606, 8.957], [-4.016, 1.48, 8.957], [-5.321, -2.063, 8.957], [-7.006, -1.443, 9.723], [-8.311, -4.986, 9.723], [-5.701, 2.1, 9.723], [-8.007, -3.086, 9.87], [-1.241, 0.457, 9.87], [-6.702, 0.457, 9.87], [-8.76, -0.809, 10.433], [-10.049, -4.335, 10.475], [-3.301, -0.781, 10.42], [-9.782, -2.429, 10.526], [-2.997, 1.106, 10.561], [-4.298, -2.435, 10.497], [-7.341, -5.398, 11.332], [-4.699, 1.775, 11.338], [-6.014, -1.888, 11.293], [-9.464, -2.467, 12.578], [-2.66, 0.984, 12.57], [-3.883, -2.546, 12.43], [-6.996, -5.443, 13.23], [-4.307, 1.556, 13.192], [-5.626, -1.988, 13.166], [-6.9, -3.516, 13.238], [-12.172, -3.549, 13.489], [-5.407, -0.085, 13.17], [-7.136, -1.359, 14.442], [-8.857, -4.723, 14.354], [-1.854, -1.464, 14.371], [-8.469, -2.846, 14.195], [-1.621, 0.577, 14.419], [-7.094, 0.553, 14.053], [-10.18, -1.959, 14.942], [-3.539, 0.91, 14.905], [-4.706, -2.648, 14.675], [-10.882, -0.027, 16.576], [-8.561, 0.784, 16.488], [-6.037, 1.581, 16.332], [-13.816, -3.168, 16.745], [-11.263, -2.532, 16.485], [-9.002, -1.698, 16.481], [-10.753, 2.485, 16.385], [-8.146, 3.314, 16.456], [-11.585, -5.003, 16.432], [-13.226, -0.814, 16.335], [-12.422, 0.459, 18.241], [-9.958, 1.21, 18.278], [-7.443, 1.864, 18.234], [-15.346, -2.698, 18.325], [-12.717, -1.978, 18.318], [-10.312, -1.384, 18.327], [-7.876, -0.617, 18.25], [-5.513, 0.114, 18.196], [-13.013, -4.607, 18.286], [-10.591, -3.88, 18.24], [-10.865, 0.108, 20.11], [-8.42, 0.817, 20.11], [-5.974, 1.526, 20.11], [-13.678, -3.08, 20.11], [-11.233, -2.372, 20.11], [-8.788, -1.663, 20.11], [-10.498, 2.588, 20.11], [-8.052, 3.297, 20.11], [-11.6, -4.852, 20.11], [-13.311, -0.6, 20.11], [-11.904, 0.994, 22.129], [-9.459, 1.703, 22.129], [-7.013, 2.411, 22.129], [-14.717, -2.194, 22.129], [-12.272, -1.486, 22.129], [-9.826, -0.777, 22.129], [-7.381, -0.069, 22.129], [-4.936, 0.64, 22.129], [-12.639, -3.966, 22.129], [-10.194, -3.257, 22.129]]}, "structure_relaxed_by_DFT": {"cell_angstrom": [[-4.156, 3.543, 0.0], [-8.071, -7.086, 0.0], [0.0, 0.0, 27.629]], "elements": ["O", "O", "O", "Ti", "Ti", "Ti", "O", "O", "O", "O", "O", "O", "Ti", "Ti", "Ti", "O", "O", "O", "O", "O", "O", "Ti", "Ti", "Ti", "O", "O", "O", "O", "O", "O", "Ti", "Ti", "Ti", "O", "O", "O", "O", "O", "O", "Ti", "Ti", "Ti", "O", "O", "O", "O", "O", "O", "Ti", "Ti", "Ti", "O", "O", "O", "Fe", "Fe", "Fe", "Fe", "Fe", "Fe", "Fe", "Fe", "Fe", "Fe", "Fe", "Fe", "Fe", "Fe", "Fe", "Fe", "Fe", "Fe", "Fe", "Fe", "Fe", "Fe", "Fe", "Fe", "Fe", "Fe", "Fe", "Fe", "Fe", "Fe", "Fe", "Fe", "Fe", "Fe", "Fe", "Fe", "Fe", "Fe", "Fe", "Fe"], "positions_angstrom": [[-6.762, -1.533, 5.5], [-8.068, -5.076, 5.5], [-5.457, 2.01, 5.5], [-8.272, -0.976, 6.312], [-9.578, -4.518, 6.312], [-2.812, -0.976, 6.312], [-9.415, -2.567, 6.119], [-2.648, 0.976, 6.119], [-3.954, -2.567, 6.119], [-5.957, -3.84, 6.902], [-11.418, -3.84, 6.902], [-4.652, -0.298, 6.902], [-6.956, -5.484, 6.95], [-4.346, 1.602, 6.95], [-5.651, -1.941, 6.95], [-7.429, -1.286, 7.853], [-8.734, -4.829, 7.853], [-1.968, -1.286, 7.853], [-6.627, -5.606, 8.957], [-4.016, 1.48, 8.957], [-5.321, -2.063, 8.957], [-7.006, -1.443, 9.723], [-8.311, -4.986, 9.723], [-5.701, 2.1, 9.723], [-8.007, -3.086, 9.87], [-1.241, 0.457, 9.87], [-6.702, 0.457, 9.87], [-8.761, -0.801, 10.425], [-10.058, -4.336, 10.43], [-3.306, -0.795, 10.44], [-9.771, -2.438, 10.502], [-2.983, 1.101, 10.566], [-4.305, -2.439, 10.497], [-7.317, -5.343, 11.35], [-4.699, 1.78, 11.328], [-6.031, -1.849, 11.309], [-9.414, -2.571, 12.47], [-2.626, 0.983, 12.515], [-3.95, -2.579, 12.452], [-6.919, -5.528, 13.225], [-4.255, 1.576, 13.169], [-5.58, -1.892, 13.18], [-6.637, -3.572, 13.389], [-12.073, -3.578, 13.464], [-5.393, -0.022, 13.202], [-7.307, -1.291, 14.211], [-8.725, -4.775, 14.25], [-1.83, -1.423, 14.282], [-8.342, -2.934, 13.969], [-1.578, 0.545, 14.393], [-7.102, 0.615, 14.024], [-9.972, -2.138, 14.904], [-3.482, 0.975, 14.889], [-4.638, -2.136, 14.863], [-10.633, -0.06, 16.457], [-8.179, 0.671, 16.521], [-5.776, 1.454, 16.356], [-13.402, -3.241, 16.712], [-11.035, -2.57, 16.481], [-8.549, -1.866, 16.43], [-10.315, 2.446, 16.358], [-7.81, 3.19, 16.42], [-11.38, -4.994, 16.488], [-13.052, -0.884, 16.34], [-11.667, 0.818, 18.47], [-9.242, 1.542, 18.47], [-6.796, 2.244, 18.485], [-14.513, -2.352, 18.546], [-12.037, -1.652, 18.506], [-9.581, -0.949, 18.477], [-7.135, -0.239, 18.473], [-4.726, 0.477, 18.454], [-12.384, -4.148, 18.563], [-9.938, -3.432, 18.467], [-10.626, -0.046, 20.53], [-8.18, 0.662, 20.53], [-5.735, 1.371, 20.53], [-13.439, -3.235, 20.53], [-10.994, -2.526, 20.53], [-8.548, -1.818, 20.53], [-10.258, 2.434, 20.53], [-7.813, 3.142, 20.53], [-11.361, -5.006, 20.53], [-13.071, -0.755, 20.53], [-11.665, 0.839, 22.549], [-9.219, 1.548, 22.549], [-6.774, 2.256, 22.549], [-14.478, -2.349, 22.549], [-12.032, -1.641, 22.549], [-9.587, -0.932, 22.549], [-7.142, -0.224, 22.549], [-4.696, 0.485, 22.549], [-12.4, -4.121, 22.549], [-9.955, -3.412, 22.549]]}, "run_times": ["search of a film's placings with PET-MAD (94 atoms): 78 s on 16 vCPUs (Intel Xeon).", "r²SCAN+rVV10 relaxation of a slab, 6 runs (40 to 94 atoms): 63 to 2,504 s each on 16 vCPUs (AMD EPYC).", "r²SCAN+rVV10 levels of a slab (94 atoms): 416 s on 16 vCPUs (Intel Xeon)."]}